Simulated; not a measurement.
{"formula": "Zr", "space_group": "P6_3/mmc", "property": "dilute substitutional solute", "of": {"solute": "Hf"}, "method": {"name": "r²SCAN supercell, relaxed in a fixed cell and corrected for its strain", "program": "dft", "known_error": "In pure non-magnetic metals, plain r²SCAN missed 22 measured heats of solution by 0.13 eV on average and up to 0.5, 32 changes of volume by 0.6 Å³ and up to 3.8, with transition metals' the worst, and 18 bindings with a vacancy by 0.07 eV and up to 0.2, and all three heats at saturation were 0.3 to 0.7 eV too high."}, "notes": ["One atom of Hf took the place of one of Zr in a supercell of 48 atoms that repeats every 10.3 Å, and the atoms were relaxed in the fixed cell.", "No site between the atoms was calculated. Each relaxation kept its starting symmetry, so a lower form with less would have been missed. Zero-point motion and the entropy of vibrations are left out."], "structure": {"cell": {"a": 3.246, "c": 5.153}, "sites": [["Zr", "2c", "1/3", "2/3", 0.25]], "relaxed_in": "r²SCAN", "starting_structure": "a measured one from the Crystallography Open Database"}, "values": {"replaces": "Zr", "heat_of_solution_from_its_element_eV": 0.0, "heat_of_solution_at_saturation_eV": 0.09, "change_of_volume_Å3_per_solute_atom": -1.2, "strongest_binding_with_a_neighbouring_vacancy_eV": -0.04}, "ground_state": {"method": "r²SCAN", "program": "dft", "energy_above_hull_meV_per_atom": 12, "magnetic_order": "none"}, "notes_on_the_results": {"notes": ["Its heat of solution is 0.00 eV, counted from hcp Hf (space group P6_3/mmc). At saturation the heat is 0.09 eV, with a chemical potential, counted from the element at 0 K, of −0.09 eV for Hf, in equilibrium with solid HfZr₂ from OQMD. That heat depends on how stable solid HfZr₂ really is, for which only a predicted structure was used. The higher that is, the less dissolves.", "Relaxing moves the nearest atoms: 12 Zr by 0.01 Å inwards on average. By the cell's stress and the host's bulk modulus, each atom of Hf would shrink the crystal by 1.2 Å³, or 5% of a mean atom's volume. No moment was put on the solute.", "Its binding energy with a vacancy of Zr at 3.19 Å is −0.04 eV, so they repel. There the Hf hardly moves towards the empty site or away. With other neighbours it is −0.04 eV for Zr at 3.25 Å. Each is counted from the solute and the vacancy in cells of their own, with every cell corrected for its strain.", "The remaining notes are on the crystal's structure and ground state.", "r²SCAN puts another form of this element lower, and its energy above the hull is measured from that."]}, "run_times": {"this_property": ["Choice of a supercell: 3 s on 16 vCPUs (AMD EPYC).", "r²SCAN single point, 3 runs (2 atoms, 3,600 k-points): 5 to 8 s each on 4 vCPUs (AMD EPYC), summing to 20 s.", "r²SCAN single point, 8 runs: from 63 s (48 atoms, 3×3×3 k-mesh, spin-polarised) to 6.4 min (47 atoms, 150 k-points) on 16 vCPUs, summing to 23 min.", "r²SCAN relaxation in a fixed cell, 8 runs (3×3×3 k-mesh): from 37 s (48 atoms, 4 steps) to 79 s (47 atoms, 4 steps) on 16 vCPUs (AMD EPYC), summing to 7.4 min.", "Together these used 8.2 vCPU-hours.", "Its runs, timed or not, include those on the perfect crystal, but not any shared ones behind its elements' energies and its competing phases."]}}